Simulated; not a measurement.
{"formula": "CoBr2·2H2O", "space_group": "C2/m", "property": "magnetic ordering temperature, exchange couplings and magnons", "method": {"name": "r²SCAN+U+rVV10 (U = 2.3 eV on Co) fit to collinear orders' energies, with a classical Monte Carlo", "program": "The DFT code and UppASD 6.0.2", "known_error": "On oxides and fluorides with a U it was mostly too low, and came within a quarter of the measured ordering temperature for 7 of 9 in our first test but only 1 of 11 in a second, where it gave 0.1 to 2 times the measured one, and it was far too high for a ferromagnetic iodide."}, "notes": ["These values belong to the calculated collinear order, which may well not be the real one, and another order would have others.", "The couplings are from the energies of collinear orders, with the relaxed crystal held. 16 runs were made, in cells of up to 36 atoms. The k-meshes have 18 to 45 points.", "The Curie–Weiss temperature is much rougher than an ordering temperature, and can have the wrong sign where couplings compete.", "A coupling's neighbours are the number of such pairs that an atom of its first site has, on average.", "With the same couplings, quantum spins S would have mean-field and Curie–Weiss temperatures (S + 1)/S times as large as these classical ones.", "With a U the couplings and magnons may still be too strong. Classical spins order too low, which can hide that in the temperature.", "The remaining notes are on the crystal's structure and ground state.", "In our tests on oxides, the gap in r²SCAN with a U missed measured ones by 0.5 eV on average, and was about as often too wide as too narrow.", "r²SCAN+U+rVV10 can choose the wrong magnetic order, or give one to a crystal that really has none."], "caution": "Some of these results are doubtful; see the notes after them.", "structure": {"cell": {"a": 7.631, "b": 8.68, "c": 3.707, "beta": 97.96}, "sites": [["Co", "2a", 0, 0, 0], ["O", "4g", 0, 0.2327, 0], ["H", "8j", 0.0865, 0.2986, 0.1436], ["Br", "4i", 0.245, 0, 0.5651]], "relaxed_in": "r²SCAN+U+rVV10 (U = 2.3 eV on Co)", "starting_structure": "a calculated one from the Materials Project"}, "values": {"neel_temperature_K": null, "mean_field_temperature_K": null, "curie_weiss_temperature_K": 5.9, "model_keeps_the_order": null, "magnon_bandwidth_meV": null, "mean_spins_with_what_they_induce_μB": {"Co": 3.0}, "chief_couplings": [{"pair": "Co–Co", "distance_Å": 3.71, "neighbours": 2, "spins": "parallel", "J_meV": 2.5}, {"pair": "Co–Co", "distance_Å": 6.57, "neighbours": 4, "spins": "opposed", "J_meV": -0.47}, {"pair": "Co–Co", "distance_Å": 7.41, "neighbours": 2, "spins": "parallel", "J_meV": -0.8}]}, "measured": ["Measured: Curie-Weiss temperature 0 K."], "ground_state": {"method": "r²SCAN+U+rVV10", "program": "dft", "energy_above_hull_meV_per_atom": 2, "magnetic_order": "antiferromagnetic"}, "notes_on_the_results": {"notes": ["They are fitted to E = −Σ J e·e over pairs of unit vectors, so a positive J favours parallel spins. There are 5 couplings, out to 7.4 Å, which take in those of longer bonds. Of the couplings, 2 are too small to tell from none, and taken as none. The fit misses the energies by 0.15 meV per spin, where those energies span 7.0 meV per spin. So large a misfit could hide weak couplings that matter, so the results are rough.", "All of one atom's couplings add up to: Co +5.28 meV. In such a sum each counts as positive where it favours this order. In the model, parallel spins lie 1.9 meV per spin above this order, with the structure held.", "Cooled in UppASD, the model ends in a spiral or canted state, 0.07 meV per spin below this order. That gain is 2.7% of the cooled state's energy. In that state the Co–Co pairs at 3.71 Å that are parallel in this order have a mean cosine of +0.79, and the Co–Co pairs at 7.41 Å that are parallel in this order have a mean cosine of +0.25. The gain is under twice what the fit misses its own energies by, so it doesn't show which state is really lower.", "In a classical Monte Carlo (UppASD) the cooled state orders at 9.2 K, against 21 K in mean field. Since that state isn't the collinear order that was calculated, neither of its temperatures is given as a value."]}, "run_times": {"this_property": ["r²SCAN+U+rVV10 single point, 14 runs (spin-polarised): from 5 s (18 atoms, 40 k-points) to 12 s (36 atoms, 24 k-points) on 16 vCPUs (AMD EPYC), summing to 1.8 min.", "r²SCAN+U+rVV10 single point, 2 runs (18 atoms, 36 k-points, spin-polarised): 8 to 22 s each on 4 vCPUs (AMD EPYC).", "UppASD, classical Heisenberg Monte Carlo temperature scan with the model's ground state (2 spins and 8 couplings per cell, supercells of some thousands of spins): 17 s on 16 vCPUs (Intel Xeon).", "Together these used 36 vCPU-minutes."]}}